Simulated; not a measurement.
{"formula": "CdCr2S4", "space_group": "Fd-3m", "property": "lattice thermal conductivity", "of": {"temperature_K": 600}, "method": {"name": "the phonons' Boltzmann equation with three-phonon, four-phonon and isotope scattering but none by spins, and wave-like tunnelling between branches, on forces from r²SCAN", "program": "The DFT code, phono3py 4.13 and FourPhonon 1.3, with our own scripts for the force constants", "known_error": "In our test of r²SCAN near 300 K on 44 crystals that are bonded in three dimensions, it lay typically 13% above single crystals' measured values and 50% above polycrystals', and one in ten was off by a factor of 2. None of those was a metal or a magnet, or held hydrogen."}, "notes": ["The conductivity is a mean over directions, for the perfect lattice as it is at 0 K, whether or not that survives to this temperature.", "The force constants were fitted to the forces in 44 randomly displaced supercells, with Born charges found by perturbation theory with PBEsol+U, on the crystal as relaxed in that, with a U of 2.8 eV on Cr.", "The forces are those of the ferromagnetic state that was calculated, at 0 K. Heat that the spins carry is left out, and so is their scattering of phonons. That scattering would lower the lattice's part, above all where the spins are disordered. In our test at 300 K, MnF₂, MnO and MnTe, and NiO and Fe₂O₃ with a U, came out at 0.7 to 1.4 times their measured conductivities, but Cr₂O₃ at 3.4 times.", "The strongest bonds set the cubic forces' share, which says little of a loosely held atom.", "The carriers' medians are weighted by the heat that each mode carries, and that of the free path needn't be the product of the other two. These medians follow whichever modes still carry the heat, so more scattering can raise them.", "Branches are counted from the lowest at each wavevector.", "The phonons' mesh has 729 wavevectors, and a listed mode's share of the heat is that of all its equivalent wavevectors together. The modes nearest Γ also stand for the longer waves that the mesh misses, so their shares, and those of the lowest frequencies, depend on the mesh.", "Tunnelling between branches is in the conductivity, and is left out of the shares of the heat and of the medians.", "The heat capacity and the diffusivity too are the vibrations' alone.", "Wavevectors q are in the reciprocal axes of the conventional cell.", "The remaining notes are on the crystal's structure and ground state.", "r²SCAN can choose the wrong magnetic order, or give one to a crystal that really has none."], "caution": "The crystal's structure or ground state is in some doubt; see the notes after the results.", "values": {"conductivity_W_per_m_K": 6.2, "isotopically_pure_conductivity_W_per_m_K": 6.3, "conductivity_in_100_nm_grains_W_per_m_K": 3.8, "frequency_below_which_heat_is_carried_in_100_nm_grains_cm-1": {"50%": 71, "90%": 199}, "percent_of_heat_by_the_lowest_three_branches_in_100_nm_grains": 55, "lattice_thermal_diffusivity_mm2_per_s": 3.0, "isochoric_heat_capacity_MJ_per_m3_K": 2.07, "heat_carriers": {"median_free_path_nm": 54, "median_speed_km_per_s": 2.7, "median_lifetime_ps": 18, "percent_of_heat_capacity_that_carries_half_the_heat": 0.76}, "frequency_below_which_heat_is_carried_cm-1": {"50%": 51, "90%": 174}, "percent_of_heat_by_frequency_cm-1": {"0 to 25": 16, "25 to 50": 34, "50 to 75": 20, "75 to 100": 3, "100 to 125": 2, "125 to 150": 9, "150 to 175": 6, "175 to 200": 4, "200 to 225": 2, "over 225": 3}, "percent_of_heat_by_branch": {"1": 22, "2": 27, "3": 22, "4": 1, "5": 1, "6": 0, "7 to 42": 27}, "modes_that_carry_the_most_heat": [{"branch": 3, "at": "q = (1/9, 1/9, 1/9)", "equivalent_wavevectors": 8, "frequency_cm-1": 37, "speed_km_per_s": 5.7, "lifetime_ps": 56, "percent_of_heat": 9.5}, {"branch": 1, "at": "q = (2/9, 0, 0)", "equivalent_wavevectors": 6, "frequency_cm-1": 23, "speed_km_per_s": 3.1, "lifetime_ps": 110, "percent_of_heat": 4.0}, {"branch": 2, "at": "q = (2/9, 0, 0)", "equivalent_wavevectors": 6, "frequency_cm-1": 23, "speed_km_per_s": 3.1, "lifetime_ps": 110, "percent_of_heat": 4.0}, {"branch": 2, "at": "q = (1/3, 1/9, 1/9)", "equivalent_wavevectors": 24, "frequency_cm-1": 36, "speed_km_per_s": 2.8, "lifetime_ps": 44, "percent_of_heat": 3.7}, {"branch": 3, "at": "q = (2/9, 0, 0)", "equivalent_wavevectors": 6, "frequency_cm-1": 38, "speed_km_per_s": 5.2, "lifetime_ps": 35, "percent_of_heat": 3.4}, {"branch": 2, "at": "q = (2/9, 2/9, 0)", "equivalent_wavevectors": 12, "frequency_cm-1": 33, "speed_km_per_s": 3.1, "lifetime_ps": 59, "percent_of_heat": 3.4}, {"branch": 3, "at": "q = (2/9, 2/9, 0)", "equivalent_wavevectors": 12, "frequency_cm-1": 57, "speed_km_per_s": 5.0, "lifetime_ps": 21, "percent_of_heat": 3.2}, {"branch": 2, "at": "q = (1/9, 1/9, 1/9)", "equivalent_wavevectors": 8, "frequency_cm-1": 17, "speed_km_per_s": 2.6, "lifetime_ps": 90, "percent_of_heat": 3.2}], "heat_capacity_weighted_anharmonic_linewidth_percent_of_frequency": 1.4, "cubic_forces_at_classical_thermal_displacements_percent_of_harmonic": 23, "four_phonon_percent_of_heat_carrying_phonons_scattering": 10, "tunnelling_percent_of_conductivity": 6}, "structure": {"origin_choice": 2, "cell": {"a": 10.284}, "sites": [["Cd", "8a", 0.125, 0.125, 0.125], ["Cr", "16d", 0.5, 0.5, 0.5], ["S", "32e", 0.2652, 0.2652, 0.2652]], "relaxed_in": "r²SCAN", "starting_structure": "a measured one from the Crystallography Open Database"}, "ground_state": {"method": "r²SCAN", "program": "dft", "energy_above_hull_meV_per_atom": 0, "magnetic_order": "ferromagnetic"}, "notes_on_the_results": {"notes": ["The conductivity would be 11% higher without four-phonon scattering, and 1% lower in the relaxation-time approximation.", "Our own correction for the longest sound waves, which phono3py's mesh samples poorly, gives 13% of the conductivity.", "The grains' walls are taken to scatter every phonon. The conductivity in grains includes 0.33 W/(m K) of tunnelling, which was calculated again with the walls' scattering added to the modes' widths.", "Tunnelling isn't calculated again for the mean values without four-phonon scattering and with one isotope of each element, but is held at 0.35 W/(m K).", "By the fitted force constants, the lowest optical mode at Γ is 96 cm⁻¹, with 92% of its kinetic energy on Cd; and the lowest mode of the waves that double the cell, at L, is 59 cm⁻¹, moving the atoms mostly across the wavevector, with 41% of its kinetic energy on Cd, 33% on S and 26% on Cr. A mode can be low because its atoms are heavy, so these shares needn't show which atom is held most loosely.", "A separate calculation of its harmonic spectrum, by frozen waves, found no imaginary mode at its own wavevectors.", "The remaining notes are on the crystal's structure and ground state.", "The gap depends on the magnetic order: on the k-points of the final runs in r²SCAN, an order with opposed spins at +12.9 meV per Cr has a gap about 0.5 eV wider than the given order's.", "Without a U, the gap in r²SCAN of a compound with moments on an open d shell can be several times too narrow."]}, "run_times": {"this_property": ["Drawing of randomly displaced supercells: 1 s on 4 vCPUs (AMD EPYC).", "r²SCAN single point, 48 runs (spin-polarised): from 14 s (42 atoms, 9 k-points) to 71 s (70 atoms, 16 k-points) on 16 vCPUs (AMD EPYC), summing to 25 min.", "PBEsol+U single point, 2 runs (14 atoms, spin-polarised): 7 s (4×4×4 k-mesh) and 12 s (5×5×5 k-mesh) on 4 vCPUs (AMD EPYC).", "PBEsol+U relaxation (14 atoms, 4×4×4 k-mesh, spin-polarised, 5 steps): 17 s on 4 vCPUs (AMD EPYC).", "PBEsol+U single point with band energies, 3 runs (14 atoms, 5×5×5 k-mesh, spin-polarised): from 14 s (bands at 11 k-points) to 18 s (bands at 21 k-points) on 4 vCPUs (AMD EPYC), summing to 47 s.", "PBEsol+U DFPT permittivity and Born charges with their ground state (14 atoms, 5×5×5 k-mesh, further k-points of its own for the field's response, spin-polarised): 34 s on 16 vCPUs (AMD EPYC).", "phono3py and FourPhonon, phonon Boltzmann transport with three-phonon scattering and randomly sampled four-phonon processes, after a fit of force constants to given forces (14 atoms, 729 three-phonon q-points): 95 s on 16 vCPUs (AMD EPYC).", "Together these used 7.2 vCPU-hours."]}}